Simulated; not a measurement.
{"subject": "A step of wet etching: the Hf–O bond of Hf(OH)₃–OY(OH)₂(H₂O), attacked in water by HF, with 3 further water molecules", "context": "The cluster is a free molecule that stands for one site of doped or mixed HfO₂, with no lattice to hold it. A metal starts with at most four neighbours here, fewer than it has in many solids, and so may react far more easily than its film. Its levels include its uptake of water, which is taken to be fast, so they aren't like for like with a nonmetal's. It can take up only the case's own few waters, which it shares with any second metal, so it may still have too few. The etchant is met in dilute HF. Clusters and etchants are crossed systematically, so this needn't be a workable etch, and one step's rate isn't a film's etch rate.", "cluster_smiles": "[OH][Y]([OH])(<-[OH2])[O:2][Hf:1]([OH])([OH])[OH]", "etchant_smiles": "[FH:3]", "numbered_atoms": "1 is the centre, 2 leaves it, and 3 or an atom like it attacks. Protons on N, O, S and halogens are free to move, so the names are of the starting forms.", "total_charge": 0, "method": {"search": "A learned potential (OrbMol-v2), with a correction for the solvent that we fitted to DFT, searched at random for the complexes, intermediates and saddles, with protons passing directly or by way of the other molecules. It kept only paths on which the named etchant breaks the named bond, though a water may bind the centre too, and which leave the cluster's other bonds whole. So an attack by another of the molecules, on another bond or on a capping group may be faster. It also left out structures with a further bridge to a metal, which can be much lower. Most of that search ran on a quicker network that we taught to copy the potential, which then refined the lowest. A second search tried more of the waters on each metal, and other ways of sharing them and their protons, at the minima and saddles of the likelier paths, and a third did so again at those that then seemed to decide the barrier. DFT converged those that seemed clearly lower, and ωB97M-V chose among them. B3LYP-D4 binds each of a metal's ligands about 10 kJ/mol more weakly than ωB97M-V. That, and its liking for H₃O⁺, were then allowed for in choosing those forms, the paths and the side wells. All structures are closed shells, so no path by way of radicals, or of the solid's own electrons and holes, was searched.", "structures_and_vibrations": "B3LYP-D4 in PySCF, in a C-PCM continuum of water with SMD's radii (but at least 2 Å for metals), then converged the lowest candidates, followed each saddle downhill to both its ends by relaxations in short steps, and gave the vibrations, by differences of its forces. Its basis is def2-SVP on H to F, and def2-TZVP on heavier atoms without the main groups' f functions, with diffuse functions on N, chalcogens and halogens. Every structure, vibration and energy here is from DFT or beyond. ", "energies": "Final energies are single points by PySCF, in the def2-TZVPD basis with density fitting, in SMD's continuum of water at 25 °C, with SMD18's radii for Br and I and at least 2 Å for each metal. Elements past Kr have def2's scalar-relativistic core potentials, and there is no other relativity, no spin–orbit coupling and no counterpoise correction. The second continuum is C-PCM, with 1.2 times the van der Waals radii (1.32 Å for H, and at least 2.4 Å for metals) and no surface tensions. The values in a vacuum are on the same structures. There most ions with two or more negative charges don't bind their last electrons, which only the basis holds in. CCSD(T) is a composite estimate of its basis limit in a vacuum, with ωB97M-V's solvation energy added: Hartree–Fock in quadruple zeta, MP2's correlation extrapolated from triple and quadruple zeta (both by PySCF), and Psi4's DLPNO-CCSD(T) less its local MP2 in triple zeta, with its normal cut-offs, but for a tight one on pairs and looser ones on triples. The bases are jun-cc-pV(n+d)Z for H, B to F and Al to Cl, cc-pwCVnZ for the d block, and aug-cc-pwCVnZ less its highest diffuse shell for the heavier p block, with core potentials from Cu on. The d block's outer cores and the heavier p block's d shells are correlated, and other cores are frozen. On 14 small reactions of ours, the local approximation was 0.014 eV (0.6% of their mean size) from canonical CCSD(T) on average, and at most 0.04 eV (3%), and bound every complex a little too weakly.", "charges_and_bond_orders": "Charges, Wiberg's bond orders (both in intrinsic atomic orbitals) and frontier levels are ωB97M-V's in SMD. Atoms are numbered by their lines in that point's own structure, and angles are in degrees.", "free_energies": "A free energy adds to each method's energy the zero-point and thermal terms of a rigid rotor and harmonic oscillator, with Grimme's free-rotor entropy for soft modes, at 1 mol/L. Each state is the lowest arrangement that was found for it, with no symmetry number or entropy of conformers, so values are for one bond. Changes of conformer and of hydrogen bonds, the moves of protons away from an intermediate's centre or within the reactants' and products' complexes, and a metal's uptake of water are all taken to be fast.", "barriers_and_rates": "The barrier is the largest rise in free energy along the path, from the separate reactants, their complex, or any intermediate that is reached before that rise's top. B3LYP-D4, with estimated thermal terms, judges which minima off the path are so reached. But where such a minimum seemed deep enough to raise the barrier, and its way in lay within about 30 kJ/mol of that top, ωB97M-V at 25 °C settles it for all methods. Every method's barrier is along the path that is lowest by ωB97M-V, which needn't be its own lowest. Rates are Eyring's, with no tunnelling or recrossing. The continuum is that of pure water at 25 °C at every temperature, which is a rough stand-in for a hot or concentrated bath, and its own entropy is counted in the energy. Bringing molecules together costs a gas's entropy here, so a barrier from the separate reactants probably grows too fast with temperature, by roughly 15 kJ/mol in 100 K, and these rates give no reliable activation energy."}, "known_errors": "These calculations missed their check against measurements, in every method. On 31 measured rates of molecules in water, ωB97M-V's barriers are 13 kJ/mol (17%) off on average, which is over a hundredfold in rate. It orders 49 of 53 clearly different pairs of molecules' rates rightly, but its differences are about as far off as the measured ones are large. Against 19 etch rates of Si, Ge and their compounds, each taken as one site's barrier, it's 27 kJ/mol (30%) off, and orders only 16 of 21 clear pairs rightly, so it doesn't predict selectivities. Its 22 activation energies are 30 kJ/mol (51%) too low on average. No molecule tested an oxidation, fluoride's attack on Si, or any bond of Si or Ge but Si–O, and nothing tested HfO₂, ZrO₂, a low-k film or any III–V compound but AlN. For metals, ωB97M-V's barriers are 15 kJ/mol (29%) too low on average for eight exchanges on dissolved Al and Ga. Against nine etch rates of metals' oxides they are 44 (54%) too low, and order only 8 of 14 clear pairs rightly. In our own tests, three new searches in place of the one, with an earlier and less thorough way of following them up, moved 102 barriers by 4 kJ/mol (6%) on average, 13 of them by over 10, and by at most 26. Converging and vibrating the structures again in a triple-zeta basis on every atom moved 21 smaller cases' barriers by 1.2 kJ/mol (1.4%) on average, and by at most 4. The forces leave out the grid's response. Adding it, on a finer grid, moved 34 structures' free energies by 0.3 kJ/mol on average (0.4% of a typical barrier), and by at most 3.", "separate_reactants": {"about": "The zero of every level is the cluster alone at 1 mol/L, and the etchant together with its waters at 1 mol/L, each in the continuum. Its metal has taken up no more water there, so the other levels include any that it then binds.", "cluster": {"centre": "Hf6", "centre's_charge": 1.82, "centre's_neighbours": [{"atoms": "Hf6–O5", "group": "O(Y), which leaves", "length_ang": 1.913, "bond_order": 1.13, "charge": -0.88, "hydrogen_bonds_accepted": 0}, {"atoms": "Hf6–O7", "group": "OH", "length_ang": 2.011, "bond_order": 0.83, "charge": -0.89, "hydrogen_bonds_accepted": 0, "angle_from_the_leaving_atom": 111}, {"atoms": "Hf6–O8", "group": "OH", "length_ang": 2.039, "bond_order": 0.72, "charge": -0.85, "hydrogen_bonds_accepted": 1, "angle_from_the_leaving_atom": 103}, {"atoms": "Hf6–O9", "group": "OH", "length_ang": 2.008, "bond_order": 0.83, "charge": -0.89, "hydrogen_bonds_accepted": 0, "angle_from_the_leaving_atom": 112}], "highest_filled_eV": -10.388, "lowest_empty_eV": 0.471}, "etchant_with_its_waters": {"molecules": "HF + 3 H₂O", "highest_filled_eV": -11.694}}, "mechanism": "binding first: the metal takes a new group, beside its waters or in place of one, and the bond breaks afterwards", "lowest_path_found": [{"point": "the reactants' complex", "molecules": "HfYH₁₄O₁₀⁺ + F⁻", "free_energy_at_25_C_kJ_per_mol": {"ωB97M-V": -123.2, "PBE0-D3(BJ)": -101.9, "r²SCAN-D4": -116.2, "LC-ωPBE-D3(BJ)": -123.3, "ωB97M-V in C-PCM": -145.0}, "energy_without_thermal_terms_by_ωB97M-V_kJ_per_mol": -193.2, "centre": "Hf6", "centre's_charge": 1.72, "centre's_neighbours": [{"atoms": "Hf6–O5", "group": "OH(Y), which leaves", "length_ang": 2.191, "bond_order": 0.45, "charge": -0.83, "hydrogen_bonds_accepted": 0}, {"atoms": "Hf6–O3", "group": "OH₂", "length_ang": 2.272, "bond_order": 0.36, "charge": -0.74, "hydrogen_bonds_accepted": 0, "angle_from_the_leaving_atom": 85}, {"atoms": "Hf6–O7", "group": "OH", "length_ang": 2.075, "bond_order": 0.67, "charge": -0.84, "hydrogen_bonds_accepted": 1, "angle_from_the_leaving_atom": 83}, {"atoms": "Hf6–O8", "group": "OH", "length_ang": 2.108, "bond_order": 0.6, "charge": -0.86, "hydrogen_bonds_accepted": 1, "angle_from_the_leaving_atom": 94}, {"atoms": "Hf6–O9", "group": "OH", "length_ang": 2.044, "bond_order": 0.78, "charge": -0.9, "hydrogen_bonds_accepted": 0, "angle_from_the_leaving_atom": 176}, {"atoms": "Hf6–O12", "group": "OH", "length_ang": 2.057, "bond_order": 0.74, "charge": -0.92, "hydrogen_bonds_accepted": 0, "angle_from_the_leaving_atom": 86}]}, {"point": "saddle 1", "what": "Between the two ends of its descents, Hf6–F10 forms.", "unstable_mode_per_cm": "70i", "that_mode_mostly_changes": ["Hf6–F10"], "free_energy_at_25_C_kJ_per_mol": {"ωB97M-V": -91.7, "PBE0-D3(BJ)": -63.6, "r²SCAN-D4": -83.6, "LC-ωPBE-D3(BJ)": -85.2, "ωB97M-V in C-PCM": -118.6}, "energy_without_thermal_terms_by_ωB97M-V_kJ_per_mol": -177.4, "centre": "Hf6", "centre's_charge": 1.76, "centre's_neighbours": [{"atoms": "Hf6–O5", "group": "OH(Y), which leaves", "length_ang": 2.145, "bond_order": 0.52, "charge": -0.82, "hydrogen_bonds_accepted": 0}, {"atoms": "Hf6–O7", "group": "OH", "length_ang": 2.01, "bond_order": 0.85, "charge": -0.87, "hydrogen_bonds_accepted": 0, "angle_from_the_leaving_atom": 117}, {"atoms": "Hf6–O8", "group": "OH", "length_ang": 2.145, "bond_order": 0.53, "charge": -0.86, "hydrogen_bonds_accepted": 2, "angle_from_the_leaving_atom": 79}, {"atoms": "Hf6–O9", "group": "OH", "length_ang": 2.023, "bond_order": 0.8, "charge": -0.91, "hydrogen_bonds_accepted": 0, "angle_from_the_leaving_atom": 136}, {"atoms": "Hf6–F10", "group": "F", "length_ang": 3.057, "bond_order": 0.08, "charge": -0.7, "hydrogen_bonds_accepted": 3, "angle_from_the_leaving_atom": 75}, {"atoms": "Hf6–O12", "group": "OH", "length_ang": 2.041, "bond_order": 0.78, "charge": -0.9, "hydrogen_bonds_accepted": 0, "angle_from_the_leaving_atom": 86}]}, {"point": "intermediate 1", "what": "an intermediate with the bond whole, and a new group other than water on the metal", "molecules": "HfYH₁₄O₁₀F", "free_energy_at_25_C_kJ_per_mol": {"ωB97M-V": -162.1, "PBE0-D3(BJ)": -128.1, "r²SCAN-D4": -149.9, "LC-ωPBE-D3(BJ)": -155.2, "ωB97M-V in C-PCM": -206.3}, "energy_without_thermal_terms_by_ωB97M-V_kJ_per_mol": -233.1, "centre": "Hf6", "centre's_charge": 1.74, "centre's_neighbours": [{"atoms": "Hf6–O5", "group": "OH(Y), which leaves", "length_ang": 2.151, "bond_order": 0.51, "charge": -0.82, "hydrogen_bonds_accepted": 0}, {"atoms": "Hf6–O7", "group": "OH", "length_ang": 2.123, "bond_order": 0.55, "charge": -0.86, "hydrogen_bonds_accepted": 2, "angle_from_the_leaving_atom": 83}, {"atoms": "Hf6–O8", "group": "OH", "length_ang": 2.035, "bond_order": 0.79, "charge": -0.89, "hydrogen_bonds_accepted": 0, "angle_from_the_leaving_atom": 101}, {"atoms": "Hf6–O9", "group": "OH", "length_ang": 2.039, "bond_order": 0.78, "charge": -0.9, "hydrogen_bonds_accepted": 0, "angle_from_the_leaving_atom": 162}, {"atoms": "Hf6–F10", "group": "F", "length_ang": 2.031, "bond_order": 0.61, "charge": -0.62, "hydrogen_bonds_accepted": 0, "angle_from_the_leaving_atom": 86}, {"atoms": "Hf6–O12", "group": "OH₂", "length_ang": 2.284, "bond_order": 0.35, "charge": -0.73, "hydrogen_bonds_accepted": 0, "angle_from_the_leaving_atom": 79}], "imaginary_modes_counted_as_real_per_cm": ["112i"]}, {"point": "saddle 2", "what": "Between the two ends of its descents, Hf6–O5 breaks and H15 moves from O12 to O5.", "unstable_mode_per_cm": "1024i", "that_mode_mostly_changes": ["O12–H15", "O5–H15"], "free_energy_at_25_C_kJ_per_mol": {"ωB97M-V": -104.9, "PBE0-D3(BJ)": -79.2, "r²SCAN-D4": -99.5, "LC-ωPBE-D3(BJ)": -102.0, "ωB97M-V in C-PCM": -145.6}, "energy_without_thermal_terms_by_ωB97M-V_kJ_per_mol": -159.1, "centre": "Hf6", "centre's_charge": 1.8, "centre's_neighbours": [{"atoms": "Hf6–O5", "group": "OH₂(Y), which leaves", "length_ang": 2.493, "bond_order": 0.2, "charge": -0.75, "hydrogen_bonds_accepted": 0}, {"atoms": "Hf6–O7", "group": "OH", "length_ang": 2.075, "bond_order": 0.65, "charge": -0.87, "hydrogen_bonds_accepted": 1, "angle_from_the_leaving_atom": 89}, {"atoms": "Hf6–O8", "group": "OH", "length_ang": 2.053, "bond_order": 0.7, "charge": -0.86, "hydrogen_bonds_accepted": 1, "angle_from_the_leaving_atom": 87}, {"atoms": "Hf6–O9", "group": "OH", "length_ang": 1.999, "bond_order": 0.88, "charge": -0.85, "hydrogen_bonds_accepted": 0, "angle_from_the_leaving_atom": 166}, {"atoms": "Hf6–F10", "group": "F", "length_ang": 2.02, "bond_order": 0.63, "charge": -0.61, "hydrogen_bonds_accepted": 0, "angle_from_the_leaving_atom": 81}, {"atoms": "Hf6–O12", "group": "OH", "length_ang": 2.197, "bond_order": 0.44, "charge": -0.83, "hydrogen_bonds_accepted": 1, "angle_from_the_leaving_atom": 60}], "other_changing_bonds": [{"atoms": "O5–H15", "length_ang": 1.189, "bond_order": 0.43}, {"atoms": "O12–H15", "length_ang": 1.241, "bond_order": 0.38}]}, {"point": "the products' complex", "molecules": "HfH₆O₅F⁻ + YH₈O₅⁺", "free_energy_at_25_C_kJ_per_mol": {"ωB97M-V": -133.1, "PBE0-D3(BJ)": -111.1, "r²SCAN-D4": -126.4, "LC-ωPBE-D3(BJ)": -132.8, "ωB97M-V in C-PCM": -167.7}, "energy_without_thermal_terms_by_ωB97M-V_kJ_per_mol": -186.8, "centre": "Hf6", "centre's_charge": 1.72, "centre's_neighbours": [{"atoms": "Hf6–O5", "group": "OH₂(Y), which leaves", "length_ang": 6.366, "bond_order": 0, "charge": -0.69, "hydrogen_bonds_accepted": 0}, {"atoms": "Hf6–O7", "group": "OH", "length_ang": 2.115, "bond_order": 0.58, "charge": -0.86, "hydrogen_bonds_accepted": 1}, {"atoms": "Hf6–O8", "group": "OH", "length_ang": 2.054, "bond_order": 0.74, "charge": -0.92, "hydrogen_bonds_accepted": 0}, {"atoms": "Hf6–O9", "group": "OH", "length_ang": 2.109, "bond_order": 0.59, "charge": -0.87, "hydrogen_bonds_accepted": 1}, {"atoms": "Hf6–F10", "group": "F", "length_ang": 2.045, "bond_order": 0.59, "charge": -0.63, "hydrogen_bonds_accepted": 0}, {"atoms": "Hf6–O11", "group": "OH", "length_ang": 2.035, "bond_order": 0.78, "charge": -0.9, "hydrogen_bonds_accepted": 0}, {"atoms": "Hf6–O12", "group": "OH₂", "length_ang": 2.286, "bond_order": 0.34, "charge": -0.73, "hydrogen_bonds_accepted": 0}]}], "barrier": {"at_25_C_kJ_per_mol": {"ωB97M-V": 57.1, "PBE0-D3(BJ)": 49.0, "r²SCAN-D4": 50.4, "LC-ωPBE-D3(BJ)": 53.2, "ωB97M-V in C-PCM": 60.7}, "range_over_the_methods_kJ_per_mol": 11.7, "that_range_as_percent_of_ωB97M-V's_barrier": 20, "by_ωB97M-V_it_runs": "from intermediate 1 to saddle 2", "its_parts_by_ωB97M-V_kJ_per_mol": {"energy_in_a_vacuum": 43.3, "the_continuum": 30.6, "zero_point_energy": -14.6, "thermal_enthalpy": 0.9, "minus_T_times_entropy": -3.1}, "the_same_rise_by_the_structures'_B3LYP-D4_kJ_per_mol": 52.4}, "rates": [{"celsius": 25, "barrier_by_ωB97M-V_kJ_per_mol": 57.1, "log10_of_the_rate_per_second_with_1_mol_per_L_of_etchant": {"ωB97M-V": 2.8, "PBE0-D3(BJ)": 4.2, "r²SCAN-D4": 4.0, "LC-ωPBE-D3(BJ)": 3.5, "ωB97M-V in C-PCM": 2.2}}, {"celsius": 80, "barrier_by_ωB97M-V_kJ_per_mol": 57.1, "log10_of_the_rate_per_second_with_1_mol_per_L_of_etchant": {"ωB97M-V": 4.4, "PBE0-D3(BJ)": 5.6, "r²SCAN-D4": 5.4, "LC-ωPBE-D3(BJ)": 5.0, "ωB97M-V in C-PCM": 3.9}}], "net_reaction": {"about": "That bond's reaction with the neutral reagent, between separate molecules in the continuum with no explicit water, each at 1 mol/L but for water, which is pure. Against eight measured equilibria, ωB97M-V's net reactions are 28 kJ/mol (109%) too favourable for the four in which HF replaces a borate's OH, and 6 (47%) off on average for the rest. Against the NBS tables (Wagman et al., J. Phys. Chem. Ref. Data 11, Suppl. 2, 1982), ωB97M-V in SMD hydrates a lone HF 14 kJ/mol (43%) too weakly, and a water 4 kJ/mol (16%) too strongly, which by itself makes the side with HF too high.", "smiles": "F + [OH][Y]([OH])(<-[OH2])[O][Hf]([OH])([OH])[OH] >> [OH][Hf]([OH])([OH])[F] + [OH][Y]([OH])([OH])<-[OH2]", "free_energy_at_25_C_kJ_per_mol": {"ωB97M-V": -44.1, "PBE0-D3(BJ)": -38.6, "r²SCAN-D4": -41.5, "LC-ωPBE-D3(BJ)": -46.3, "CCSD(T)": -34.5, "ωB97M-V in C-PCM": -32.1}, "energy_without_thermal_terms_by_ωB97M-V_kJ_per_mol": -17.7}, "other_saddles_or_held_points": {"about": "These are the structures' own B3LYP-D4 energies, with no thermal terms, above the reactants' complex. None is on the paths above.", "list": [{"between": ["the products' complex", "an intermediate with the bond whole, and a new group other than water on the metal"], "is_a_saddle": true, "energy_kJ_per_mol": 18.3, "changing_bonds_ang": ["O–Hf 2.78"]}]}, "starts_in_the_search": 10009, "doubts": ["Some of these results are doubtful; see the notes after them."], "series": ["Hf(OH)₃ bound to a metal through O, in which what changes is the group that leaves", "Hf(OH)₃–OY(OH)₂(H₂O) with each etchant"], "structures_ang": {"the separate cluster": ["O -1.178 2.904 -1.616", "Y -1.420 0.974 -0.730", "O -3.422 0.674 -0.019", "O -0.584 -0.833 -1.986", "O -0.055 0.653 0.905", "Hf 1.293 -0.654 1.271", "O 3.060 0.220 1.667", "O 1.362 -1.719 -0.466", "O 0.798 -1.806 2.838", "H -0.500 3.577 -1.472", "H -4.182 1.254 -0.157", "H 0.195 -1.253 -1.506", "H -0.315 -0.702 -2.908", "H 3.261 1.152 1.500", "H 1.769 -2.592 -0.559", "H -0.083 -1.849 3.236"], "the reactants' complex": ["O 2.255 -2.446 -2.483", "Y 1.622 -0.904 -1.202", "O -1.273 -0.305 2.346", "O 2.367 1.067 -0.183", "O -0.486 -0.957 -0.480", "Hf -1.535 0.771 0.363", "O -1.286 1.538 -1.549", "O 0.229 1.688 1.067", "O -2.627 2.325 1.117", "F 0.947 -1.263 2.818", "O 0.777 0.609 -2.795", "O -3.244 -0.358 0.181", "O 2.270 -1.874 0.815", "H 2.920 -2.778 -3.097", "H -1.927 -1.001 2.515", "H 1.551 1.406 0.346", "H 2.664 1.800 -0.743", "H -1.484 2.473 -1.702", "H 0.400 1.768 2.015", "H -3.593 2.332 1.116", "H 0.524 0.259 -3.663", "H -0.343 -0.711 2.554", "H -0.059 1.030 -2.392", "H -4.051 -0.193 0.685", "H 1.729 -1.640 1.660", "H 2.459 -2.823 0.851", "H -0.805 -1.813 -0.157"], "saddle 1": ["O 1.820 -2.319 -2.049", "Y 1.276 -1.125 -0.423", "O -0.327 -2.454 0.705", "O 2.158 0.980 -1.060", "O -0.674 -0.123 -1.121", "Hf -1.836 1.446 -0.232", "O -2.366 2.988 -1.409", "O 0.143 2.250 -0.039", "O -2.405 1.957 1.640", "F -1.461 -0.612 1.996", "O 0.958 0.202 1.604", "O -3.468 0.287 -0.628", "O 3.116 -1.910 0.874", "H 2.134 -2.887 -2.758", "H -0.015 -3.153 1.300", "H 1.434 1.626 -0.763", "H 2.293 1.123 -2.009", "H -3.241 3.028 -1.821", "H 0.223 3.166 0.264", "H -2.246 1.222 2.261", "H 0.049 -0.079 1.915", "H -0.875 -1.808 1.270", "H 0.791 1.104 1.238", "H -3.583 -0.404 -1.294", "H 3.430 -1.427 1.655", "H 3.901 -2.309 0.467", "H -1.230 -0.770 -1.581"], "intermediate 1": ["O -3.211 0.733 -1.487", "Y -1.509 0.823 -0.245", "O -1.964 -0.514 1.468", "O 0.176 1.507 1.413", "O -0.356 -0.956 -1.146", "Hf 1.514 -1.726 -0.412", "O 1.973 0.330 -0.139", "O 2.613 -1.815 -2.122", "O 2.975 -2.396 0.844", "F 0.767 -3.562 -0.854", "O -2.352 2.942 0.549", "O 0.256 -1.771 1.493", "O 0.293 1.916 -1.467", "H -4.084 0.932 -1.840", "H -0.666 -1.297 1.541", "H 0.989 1.073 1.023", "H 0.041 1.090 2.278", "H 2.904 0.571 -0.029", "H 3.166 -1.078 -2.414", "H 2.891 -2.531 1.797", "H -2.996 3.447 0.028", "H -2.718 -1.117 1.405", "H -1.758 3.598 0.948", "H 0.670 -1.718 2.366", "H 1.078 1.393 -1.133", "H 0.268 1.778 -2.426", "H -0.961 -1.652 -1.441"], "saddle 2": ["O 2.948 1.429 1.352", "Y 1.077 1.449 0.281", "O 0.053 3.046 1.304", "O 1.861 -0.494 -0.916", "O -0.196 -0.191 1.368", "Hf -1.643 -1.878 0.239", "O -0.234 -2.007 -1.278", "O -2.527 -0.298 -0.729", "O -2.651 -3.511 -0.320", "F -2.720 -1.604 1.926", "O 2.058 2.785 -1.472", "O 0.000 -2.526 1.546", "O -0.633 1.411 -1.431", "H 3.323 2.049 1.989", "H 0.155 -1.297 1.627", "H 1.097 -1.135 -1.079", "H 2.574 -1.013 -0.516", "H -0.521 -1.895 -2.196", "H -3.290 0.147 -0.333", "H -3.456 -3.828 0.114", "H 3.026 2.830 -1.529", "H 0.260 3.583 2.078", "H 1.747 2.662 -2.384", "H 0.764 -2.951 1.129", "H -1.018 2.252 -1.716", "H -1.403 0.808 -1.199", "H -0.651 0.177 2.143"], "the products' complex": ["O 1.812 1.195 -0.702", "Y 0.684 -0.211 -2.178", "O 1.516 0.576 -3.954", "O 1.156 -1.756 -0.489", "O -0.002 -2.211 -3.287", "Hf -0.753 0.388 2.475", "O -0.655 -1.320 1.232", "O -1.138 2.192 3.380", "O 1.135 0.980 1.745", "F -2.681 -0.194 2.830", "O 0.038 -0.470 4.143", "O -1.531 1.423 0.590", "O -1.278 0.622 -1.822", "H 1.913 0.789 2.287", "H -2.006 2.582 3.545", "H 0.432 -1.644 0.244", "H 1.203 -2.700 -0.702", "H -1.450 -1.835 1.037", "H 1.888 2.136 -0.922", "H 1.551 1.137 0.295", "H 0.430 -1.354 4.138", "H 2.267 0.456 -4.548", "H -1.516 2.391 0.584", "H -1.441 1.110 -0.388", "H -1.781 1.164 -2.444", "H 0.046 -3.081 -2.859", "H 0.159 -2.363 -4.232"]}, "notes_on_the_results": {"doubts": ["For intermediate 1: a further imaginary mode of 112i cm⁻¹ remained, though it was pushed along that mode and relaxed again."]}, "run_times": ["search by a learned potential (OrbMol-v2) plus a model of solvation (27 atoms): 772 s on 32 vCPUs (AMD EPYC).", "convergence of saddles, with the descents to their ends, by B3LYP-D4 in C-PCM water, in PySCF, 10 runs (27 atoms): 548 to 5,085 s each on 16 vCPUs (AMD EPYC, Intel Xeon).", "relaxation of the lowest candidates by B3LYP-D4 in C-PCM water, in PySCF, 7 runs (27 atoms): 234 to 906 s each on 16 vCPUs (AMD EPYC, Intel Xeon).", "search by a learned potential (OrbMol-v2) plus a model of solvation, 5 runs (11 to 27 atoms): 125 to 1,776 s each on 16 vCPUs (AMD EPYC, Intel Xeon).", "vibrations by B3LYP-D4 in C-PCM water, in PySCF, 7 runs (27 atoms): 632 to 2,102 s each on 32 vCPUs (AMD EPYC, Intel Xeon).", "def2-TZVPD single points in PySCF, in four functionals in SMD water, and in ωB97M-V also in C-PCM and a vacuum, 10 runs (27 atoms): 746 to 1,348 s each on 8 vCPUs (AMD EPYC, Intel Xeon).", "relaxation of the lowest candidates by B3LYP-D4 in C-PCM water, in PySCF (16 atoms): 444 s on 8 vCPUs (AMD EPYC).", "vibrations by B3LYP-D4 in C-PCM water, in PySCF (16 atoms): 300 s on 16 vCPUs (AMD EPYC).", "relaxation of the lowest candidates by B3LYP-D4 in C-PCM water, in PySCF, 8 runs (2 to 11 atoms): 12 to 149 s each on 4 vCPUs (AMD EPYC, Intel Xeon).", "vibrations by B3LYP-D4 in C-PCM water, in PySCF, 5 runs (2 to 11 atoms): 7 to 194 s each on 4 vCPUs (AMD EPYC, Intel Xeon).", "def2-TZVPD single points in PySCF, in four functionals in SMD water, and in ωB97M-V also in C-PCM and a vacuum, 6 runs (2 to 16 atoms): 11 to 366 s each on 4 vCPUs (AMD EPYC, Intel Xeon).", "search by a learned potential (OrbMol-v2) plus a model of solvation, 3 runs (2 to 10 atoms): 11 to 288 s each on 4 vCPUs (AMD EPYC)."]}